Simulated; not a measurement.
{"material": "amorphous Al₈₅La₁₀Ba₅ oxide", "family": "amorphous high-κ oxides", "design": {"base": "Al", "second": "La", "second_percent": 10, "third": "Ba", "third_percent": 5, "fourth": null, "fourth_percent": 0, "nitrogen": 0}, "nominal_atomic_percent": {"Al": 34.34, "Ba": 2.02, "La": 4.04, "O": 59.6}, "method": "One cell of this glass, which learned potentials quenched from the melt and DFT then relaxed. One cell's values scatter about the glass's. Springs kept the hot anions from pairing. So fast a quench leaves more disorder than a real glass has, and the composition may really crystallise or unmix. VASP then calculated the cells in r²SCAN+rVV10 at one k-point, without spin. A cell counts as relaxed if no force is over 0.15 eV/Å. A learned potential proposes how the ions follow a strain or a field, and directions in which it slides are pinned. That can leave one cell's modulus a fifth too high. The moduli are Voigt's averages, an upper bound. Neighbours are counted within 1.32 times the cation's usual distance to its three nearest anions, and their means are over the cations. The mean bond length averages each kind of bond's median. The formation energy is from the elements' crystals and molecules, whose runs had their own cutoff and k-meshes, with no correction. The electrons' responses are plain r²SCAN's. The spectrum is of independent electrons on a finer mesh, with the empty bands raised by HSE06's shift. Tauc's line is fitted where α is 30,000 to 200,000 per cm, and no gap is given where it ends well below the cells' lowest transitions. The index is at 633 nm, from ε∞ in a finite field, with that spectrum's dispersion.", "check_against_measurements": {"summary": "Against measurements on dense films and bulk glasses of oxides and oxynitrides, this method's mean error, and its root-mean-square error in a change, were: density 1% low and 5% (45 cases); Young's modulus 18% low and 21% (29 cases); index 1% high and 3% (34 cases); dielectric constant κ 3% low and 37% (76 cases); Tauc gap 13% low and 23% (31 cases, and 1 with no value). Over amorphous materials of all sorts, they were 1% high and 2% for 50 bond lengths, and 1% high and 13% for 53 coordination numbers. No formation energy or thermal conductivity was compared.", "properties": {"density": {"bar": "met", "least_change_taken_as_resolved": "12%"}, "Young's modulus": {"bar": "missed, with an error in a change of 21% (23% among films), against a bar of 11% and 64% for predicting no change", "least_change_taken_as_resolved": "26%"}, "refractive index": {"bar": "missed, with an error in a change of 4.1% among films, against a bar of 3.5% and 19% for predicting no change", "least_change_taken_as_resolved": "7%"}, "dielectric constant κ": {"bar": "missed, with an error in a change of 37% (45% among films), against a bar of 15% and 90% for predicting no change", "least_change_taken_as_resolved": "57%"}, "Tauc gap": {"bar": "missed, with an error in a change of 23%, against a bar of 9% and 39% for predicting no change", "least_change_taken_as_resolved": "26%"}, "mean bond length": {"bar": "missed, with an error in a change of 2.7% among films, against a bar of 2% and 22% for predicting no change", "least_change_taken_as_resolved": "4%"}, "mean coordination number": {"bar": "missed, with an error in a change of 13% (15% among films), against a bar of 10% and 69% for predicting no change", "least_change_taken_as_resolved": "17%"}}}, "atoms_in_the_cell": {"Al": 34, "Ba": 2, "La": 4, "O": 59}, "density_g_per_cm3": 3.877, "youngs_modulus_gpa": 144.353, "mean_coordination": 5.1, "mean_bond_length_angstrom": 2.014, "formation_energy_ev_per_atom": -3.3, "bulk_modulus_gpa": 115.443, "shear_modulus_gpa": 55.882, "failures": [], "structure_from_the_learned_potential": {"cubic_cell_side_angstrom": 10.486, "positions_angstrom": {"Al": [[4.426, 4.044, 1.332], [7.255, 8.978, 8.725], [1.603, 9.026, 9.102], [5.257, 0.041, 5.594], [6.833, 2.822, 0.669], [2.898, 8.206, 4.757], [1.555, 4.34, 1.808], [0.419, 4.073, 9.306], [4.375, 7.884, 7.539], [2.45, 10.259, 6.435], [0.147, 2.935, 4.142], [5.965, 7.91, 4.798], [8.911, 3.834, 6.321], [7.247, 6.528, 7.113], [5.588, 5.357, 3.779], [2.938, 5.817, 9.737], [8.228, 0.3, 10.35], [8.427, 8.117, 1.339], [7.696, 2.763, 3.408], [8.112, 10.2, 4.073], [0.58, 0.258, 3.884], [3.452, 5.571, 6.39], [1.714, 2.83, 6.84], [0.634, 7.884, 2.927], [8.268, 4.553, 9.198], [5.911, 6.411, 0.956], [6.747, 1.949, 8.109], [4.412, 8.535, 10.228], [3.084, 1.867, 3.296], [5.253, 4.739, 9.133], [2.049, 9.978, 1.284], [9.842, 2.294, 1.252], [3.806, 7.494, 2.291], [0.301, 6.525, 0.032]], "Ba": [[9.87, 0.887, 7.582], [0.044, 7.133, 6.903]], "La": [[3.398, 1.68, 9.67], [5.51, 0.046, 2.049], [8.875, 5.757, 3.386], [5.073, 3.006, 5.877]], "O": [[5.15, 2.448, 1.233], [10.084, 7.318, 1.565], [5.756, 7.291, 6.439], [3.142, 8.182, 8.866], [4.108, 5.746, 8.034], [9.703, 1.125, 10.462], [6.052, 4.605, 0.4], [8.273, 3.206, 1.75], [1.237, 9.593, 7.484], [4.61, 10.337, 10.326], [10.154, 1.665, 2.874], [7.586, 2.928, 9.53], [5.269, 3.071, 8.382], [0.675, 3.342, 0.599], [7.12, 1.052, 0.883], [2.281, 7.325, 3.316], [1.752, 10.439, 10.116], [4.669, 5.739, 2.278], [0.513, 4.395, 3.194], [0.789, 9.616, 2.485], [7.591, 6.592, 1.327], [3.025, 0.745, 1.986], [5.617, 8.416, 8.787], [4.465, 8.243, 3.89], [8.137, 7.96, 7.631], [1.897, 9.683, 4.851], [7.606, 2.734, 6.764], [1.828, 5.856, 0.886], [6.88, 5.463, 8.518], [4.044, 9.394, 6.331], [2.847, 7.187, 6.209], [0.143, 2.991, 5.989], [1.32, 2.755, 8.542], [3.624, 4.184, 10.196], [8.343, 5.558, 6.104], [4.648, 5.262, 5.18], [9.637, 10.45, 4.902], [8.069, 9.017, 10.347], [6.285, 3.793, 3.662], [2.969, 8.495, 1.066], [2.742, 4.036, 6.245], [5.379, 8.128, 1.39], [10.194, 7.325, 4.279], [7.205, 1.166, 3.721], [6.612, 9.527, 4.971], [8.886, 3.518, 4.456], [9.571, 5.23, 10.203], [3.054, 3.515, 2.44], [7.555, 0.315, 8.656], [4.422, 1.161, 4.368], [2.759, 1.401, 6.886], [9.536, 4.112, 8.035], [1.62, 1.782, 4.263], [5.705, 1.011, 6.922], [6.738, 6.642, 3.947], [0.346, 7.951, 9.534], [4.507, 6.555, 10.297], [1.366, 5.558, 8.951], [8.083, 9.198, 2.647]]}}, "structure_relaxed_by_dft": {"cubic_cell_side_angstrom": 10.485, "positions_angstrom": {"Al": [[4.427, 4.033, 1.329], [7.248, 8.987, 8.723], [1.597, 9.023, 9.094], [5.256, 0.042, 5.6], [6.835, 2.824, 0.673], [2.898, 8.207, 4.753], [1.562, 4.352, 1.822], [0.413, 4.071, 9.312], [4.368, 7.866, 7.532], [2.447, 10.255, 6.431], [0.152, 2.936, 4.151], [5.965, 7.906, 4.8], [8.915, 3.835, 6.324], [7.252, 6.534, 7.116], [5.588, 5.355, 3.766], [2.934, 5.819, 9.732], [8.233, 0.304, 10.354], [8.428, 8.119, 1.337], [7.701, 2.755, 3.412], [8.109, 10.191, 4.083], [0.577, 0.256, 3.875], [3.449, 5.563, 6.378], [1.718, 2.827, 6.846], [0.631, 7.886, 2.922], [8.261, 4.55, 9.201], [5.913, 6.41, 0.953], [6.744, 1.954, 8.113], [4.41, 8.528, 10.222], [3.08, 1.868, 3.305], [5.244, 4.757, 9.139], [2.054, 9.98, 1.275], [9.844, 2.3, 1.259], [3.801, 7.494, 2.291], [0.302, 6.522, 0.027]], "Ba": [[9.869, 0.891, 7.588], [0.056, 7.123, 6.891]], "La": [[3.396, 1.686, 9.634], [5.503, 0.042, 2.044], [8.876, 5.752, 3.38], [5.102, 3.017, 5.881]], "O": [[5.151, 2.438, 1.225], [10.084, 7.317, 1.563], [5.755, 7.278, 6.438], [3.133, 8.16, 8.868], [4.104, 5.749, 8.019], [9.705, 1.142, 10.456], [6.049, 4.597, 0.41], [8.276, 3.209, 1.757], [1.233, 9.579, 7.474], [4.598, 10.333, 10.32], [10.155, 1.668, 2.877], [7.575, 2.927, 9.528], [5.265, 3.081, 8.386], [0.671, 3.36, 0.614], [7.129, 1.055, 0.894], [2.279, 7.332, 3.313], [1.757, 10.437, 10.104], [4.666, 5.74, 2.272], [0.529, 4.399, 3.214], [0.792, 9.616, 2.476], [7.593, 6.59, 1.33], [3.024, 0.74, 2.0], [5.608, 8.423, 8.778], [4.469, 8.241, 3.887], [8.136, 7.97, 7.629], [1.9, 9.684, 4.842], [7.598, 2.742, 6.761], [1.835, 5.863, 0.889], [6.877, 5.465, 8.517], [4.042, 9.389, 6.332], [2.853, 7.183, 6.201], [0.148, 3.003, 5.994], [1.322, 2.759, 8.548], [3.622, 4.188, 10.195], [8.348, 5.557, 6.11], [4.638, 5.256, 5.159], [9.638, 10.45, 4.905], [8.067, 9.019, 10.343], [6.29, 3.794, 3.639], [2.972, 8.494, 1.062], [2.759, 4.019, 6.244], [5.373, 8.124, 1.375], [10.191, 7.325, 4.274], [7.202, 1.161, 3.733], [6.61, 9.523, 4.982], [8.885, 3.516, 4.459], [9.566, 5.232, 10.2], [3.058, 3.508, 2.439], [7.543, 0.324, 8.667], [4.42, 1.166, 4.376], [2.751, 1.392, 6.903], [9.53, 4.095, 8.042], [1.618, 1.779, 4.27], [5.701, 1.012, 6.93], [6.733, 6.64, 3.943], [0.338, 7.956, 9.538], [4.525, 6.536, 10.275], [1.358, 5.56, 8.959], [8.085, 9.199, 2.647]]}}, "run_times": ["melt and quench on the learned potential PET-MAD-S 1.6 (with VASP's single points, to correct its pressure), 6 runs (99 atoms): 3,097 to 8,888 s each on 4 vCPUs (AMD EPYC, Intel Xeon).", "r²SCAN+rVV10 relaxation in VASP, 6 runs (99 atoms): 203 to 1,528 s each on 16 vCPUs (AMD EPYC, Intel Xeon).", "r²SCAN response to a field in VASP, 4 runs (99 atoms): 711 to 1,739 s each on 16 vCPUs (AMD EPYC, Intel Xeon).", "r²SCAN+rVV10 force constants in VASP, 4 runs (99 atoms): 589 to 1,052 s each on 16 vCPUs (AMD EPYC, Intel Xeon).", "r²SCAN+rVV10 elastic constants in VASP, 6 runs (99 atoms): 736 to 960 s each on 16 vCPUs (AMD EPYC, Intel Xeon).", "HSE06 levels in VASP, 4 runs (99 atoms): 118 to 261 s each on 16 vCPUs (AMD EPYC, Intel Xeon).", "r²SCAN optical spectrum in VASP, 4 runs (99 atoms): 522 to 885 s each on 16 vCPUs (AMD EPYC, Intel Xeon)."]}